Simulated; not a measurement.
{"formula": "Sc3RuC3", "space_group": "Cmcm", "property": "Bader charges", "method": {"name": "r²SCAN, with Bader's analysis of the density", "program": "our DFT code", "known_error": "In our tests on over 100 crystals, our DFT code's and VASP's mean charges of an element differed by 0.01 e in the median, and by about 0.3 e at most, in perchlorates, where our DFT code's match a calculation with all the electrons."}, "notes": ["A Bader charge is not an oxidation state: in a salt it's usually smaller, and in an alloy it also counts how the atoms share the space.", "Our own script averages the atoms' charges, and gives any maximum of the density on a bond between two like atoms of a non-metal or metalloid to those atoms.", "Electrons between the atoms, as in an electride, count as an atom's unless the density has a maximum there."], "caution": "The crystal's structure or ground state is in some doubt; see the notes after the results.", "structure": {"cell": {"a": 8.294, "b": 9.758, "c": 4.695}, "sites": [["Sc", "4c", 0, 0.1079, 0.25], ["Sc", "8g", 0.2221, 0.3808, 0.25], ["Ru", "4c", 0, 0.6871, 0.25], ["C", "4c", 0, 0.8814, 0.25], ["C", "8g", 0.2169, 0.6212, 0.25]], "relaxed_in": "r²SCAN", "starting_structure": "a calculated one from the Alexandria database"}, "values": {"mean_charges_e": {"Sc": 1.69, "Ru": -0.08, "C": -1.66}, "mean_basin_volumes_Å3": {"Sc": 10.1, "Ru": 20.7, "C": 14.6}}, "ground_state": {"method": "r²SCAN", "program": "our DFT code", "energy_above_hull_meV_per_atom": 71, "magnetic_order": "ferromagnetic", "kind_of_order_is_decided_in_this_method": false}, "notes_on_the_results": {"notes": ["The remaining notes are on the crystal's structure and ground state.", "The magnetic order is undecided, since the lowest states are too close to rank with confidence. DFT often gives a metal weak moments that the real one lacks, so this one's may not be real."]}, "run_times": {"this_property": ["Our DFT code, r²SCAN single point with Bader charges (14 atoms, 512 k-points, spin-polarised): 71 s on 16 vCPUs (Intel Xeon)."]}}